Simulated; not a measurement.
{"series": "on several surfaces: first SiMe₃(NMe₂) binds at X–H and loses NMe₂ as HNMe₂; and in this step ZnEt₂ displaces the grafted silyl group, which leaves with Et", "what_changes": "the surface", "about": "These values are gathered from the members' own records, and the series may have further members that aren't given here. A pair of members is compared in the methods that have both. The methods disagree on it if two put it in opposite orders, each by more than any stated margin, and it's otherwise too close to tell if one is within that margin. Signs are counted likewise. A percentage is null where the mean size is within the margin. Agreement between methods doesn't show that they're right.", "quantities": [{"quantity": "the barrier from the lowest earlier minimum on the surface to the saddle, in eV", "methods_and_checks": ["Plane-wave PAW DFT on slabs in the DFT code, with no zero-point terms. A learned potential proposed the structures, r²SCAN+rVV10 converged them, and any other method is a single point on those. This sort of step hasn't been checked against measurements. Where 17 of our saddles' energies from the gas were set against experiments, mostly for small molecules on silicon and metals, r²SCAN+rVV10 was off by 0.38 eV on average (70% of their mean size), and too low in 16. On the same structures the error was 0.30 eV (55%) in rev-vdW-DF2, 0.28 eV (51%) in RPBE. RPBE has no dispersion term, so can put a state that dispersion binds, as it does a large adsorbed molecule, far too high. The methods' agreement is therefore also counted without it."], "members": [{"member": "hydroxylated α-Al₂O₃(0001), with 15.3 bridging OH per nm²", "note": "Its own record lists a doubt.", "r²SCAN+rVV10": 3.5, "HSE06-D3(BJ)": 3.82, "rev-vdW-DF2": 3.38, "RPBE": 3.52, "ωB97M-V": 3.83}, {"member": "α-cristobalite SiO₂(101) with 4.9 single silanols per nm²", "r²SCAN+rVV10": 1.9, "HSE06-D3(BJ)": 2.05, "rev-vdW-DF2": 2.02, "RPBE": 2.42, "ωB97M-V": 1.97}], "agreement": {"margin": 0.03, "all methods but RPBE": {"on_each_member's_sign": {"agree": 2, "disagree": 0}, "on_each_pair's_order": {"agree": 1, "disagree": 0}}, "all methods": {"on_each_member's_sign": {"agree": 2, "disagree": 0}, "on_each_pair's_order": {"agree": 1, "disagree": 0}}, "HSE06-D3(BJ) against r²SCAN+rVV10": {"on_each_member's_sign": {"agree": 2, "disagree": 0}, "on_each_pair's_order": {"agree": 1, "disagree": 0}, "mean_difference": 0.235, "mean_absolute_difference_as_percent_of_the_mean_size": 8.7, "mean_absolute_difference_in_changes_between_members_as_percent_of_their_mean_size": 10.6}, "rev-vdW-DF2 against r²SCAN+rVV10": {"on_each_member's_sign": {"agree": 2, "disagree": 0}, "on_each_pair's_order": {"agree": 1, "disagree": 0}, "mean_difference": 0.0, "mean_absolute_difference_as_percent_of_the_mean_size": 4.4, "mean_absolute_difference_in_changes_between_members_as_percent_of_their_mean_size": 15.0}, "ωB97M-V against r²SCAN+rVV10": {"on_each_member's_sign": {"agree": 2, "disagree": 0}, "on_each_pair's_order": {"agree": 1, "disagree": 0}, "mean_difference": 0.2, "mean_absolute_difference_as_percent_of_the_mean_size": 7.4, "mean_absolute_difference_in_changes_between_members_as_percent_of_their_mean_size": 16.2}, "RPBE against r²SCAN+rVV10": {"on_each_member's_sign": {"agree": 2, "disagree": 0}, "on_each_pair's_order": {"agree": 1, "disagree": 0}, "mean_difference": 0.27, "mean_absolute_difference_as_percent_of_the_mean_size": 10.0, "mean_absolute_difference_in_changes_between_members_as_percent_of_their_mean_size": 31.2}}}, {"quantity": "the largest rise on the whole way from the reactants to the products, any desorption included, in eV", "methods_and_checks": ["Plane-wave PAW DFT on slabs in the DFT code, with no zero-point terms. A learned potential proposed the structures, r²SCAN+rVV10 converged them, and any other method is a single point on those. This sort of step hasn't been checked against measurements. Where 17 of our saddles' energies from the gas were set against experiments, mostly for small molecules on silicon and metals, r²SCAN+rVV10 was off by 0.38 eV on average (70% of their mean size), and too low in 16. On the same structures the error was 0.30 eV (55%) in rev-vdW-DF2, 0.28 eV (51%) in RPBE. RPBE has no dispersion term, so can put a state that dispersion binds, as it does a large adsorbed molecule, far too high. The methods' agreement is therefore also counted without it."], "members": [{"member": "hydroxylated α-Al₂O₃(0001), with 15.3 bridging OH per nm²", "note": "Its own record lists a doubt.", "r²SCAN+rVV10": 3.5, "HSE06-D3(BJ)": 3.82, "rev-vdW-DF2": 3.38, "RPBE": 4.13, "ωB97M-V": 3.83}, {"member": "α-cristobalite SiO₂(101) with 4.9 single silanols per nm²", "r²SCAN+rVV10": 1.9, "HSE06-D3(BJ)": 2.05, "rev-vdW-DF2": 2.02, "RPBE": 2.87, "ωB97M-V": 1.97}], "agreement": {"margin": 0.03, "all methods but RPBE": {"on_each_member's_sign": {"agree": 2, "disagree": 0}, "on_each_pair's_order": {"agree": 1, "disagree": 0}}, "all methods": {"on_each_member's_sign": {"agree": 2, "disagree": 0}, "on_each_pair's_order": {"agree": 1, "disagree": 0}}, "HSE06-D3(BJ) against r²SCAN+rVV10": {"on_each_member's_sign": {"agree": 2, "disagree": 0}, "on_each_pair's_order": {"agree": 1, "disagree": 0}, "mean_difference": 0.235, "mean_absolute_difference_as_percent_of_the_mean_size": 8.7, "mean_absolute_difference_in_changes_between_members_as_percent_of_their_mean_size": 10.6}, "rev-vdW-DF2 against r²SCAN+rVV10": {"on_each_member's_sign": {"agree": 2, "disagree": 0}, "on_each_pair's_order": {"agree": 1, "disagree": 0}, "mean_difference": 0.0, "mean_absolute_difference_as_percent_of_the_mean_size": 4.4, "mean_absolute_difference_in_changes_between_members_as_percent_of_their_mean_size": 15.0}, "ωB97M-V against r²SCAN+rVV10": {"on_each_member's_sign": {"agree": 2, "disagree": 0}, "on_each_pair's_order": {"agree": 1, "disagree": 0}, "mean_difference": 0.2, "mean_absolute_difference_as_percent_of_the_mean_size": 7.4, "mean_absolute_difference_in_changes_between_members_as_percent_of_their_mean_size": 16.2}, "RPBE against r²SCAN+rVV10": {"on_each_member's_sign": {"agree": 2, "disagree": 0}, "on_each_pair's_order": {"agree": 1, "disagree": 0}, "mean_difference": 0.8, "mean_absolute_difference_as_percent_of_the_mean_size": 29.6, "mean_absolute_difference_in_changes_between_members_as_percent_of_their_mean_size": 21.3}}}, {"quantity": "the saddle's energy from the gas, in eV", "methods_and_checks": ["Plane-wave PAW DFT on slabs in the DFT code, with no zero-point terms. A learned potential proposed the structures, r²SCAN+rVV10 converged them, and any other method is a single point on those. This sort of step hasn't been checked against measurements. Where 17 of our saddles' energies from the gas were set against experiments, mostly for small molecules on silicon and metals, r²SCAN+rVV10 was off by 0.38 eV on average (70% of their mean size), and too low in 16. On the same structures the error was 0.30 eV (55%) in rev-vdW-DF2, 0.28 eV (51%) in RPBE. RPBE has no dispersion term, so can put a state that dispersion binds, as it does a large adsorbed molecule, far too high. The methods' agreement is therefore also counted without it."], "members": [{"member": "hydroxylated α-Al₂O₃(0001), with 15.3 bridging OH per nm²", "note": "Its own record lists a doubt.", "r²SCAN+rVV10": 2.68, "HSE06-D3(BJ)": 2.9, "rev-vdW-DF2": 2.79, "RPBE": 4.13, "ωB97M-V": 2.97}, {"member": "α-cristobalite SiO₂(101) with 4.9 single silanols per nm²", "r²SCAN+rVV10": 1.15, "HSE06-D3(BJ)": 1.3, "rev-vdW-DF2": 1.44, "RPBE": 2.87, "ωB97M-V": 1.22}], "agreement": {"margin": 0.03, "all methods but RPBE": {"on_each_member's_sign": {"agree": 2, "disagree": 0}, "on_each_pair's_order": {"agree": 1, "disagree": 0}}, "all methods": {"on_each_member's_sign": {"agree": 2, "disagree": 0}, "on_each_pair's_order": {"agree": 1, "disagree": 0}}, "HSE06-D3(BJ) against r²SCAN+rVV10": {"on_each_member's_sign": {"agree": 2, "disagree": 0}, "on_each_pair's_order": {"agree": 1, "disagree": 0}, "mean_difference": 0.185, "mean_absolute_difference_as_percent_of_the_mean_size": 9.7, "mean_absolute_difference_in_changes_between_members_as_percent_of_their_mean_size": 4.6}, "rev-vdW-DF2 against r²SCAN+rVV10": {"on_each_member's_sign": {"agree": 2, "disagree": 0}, "on_each_pair's_order": {"agree": 1, "disagree": 0}, "mean_difference": 0.2, "mean_absolute_difference_as_percent_of_the_mean_size": 10.4, "mean_absolute_difference_in_changes_between_members_as_percent_of_their_mean_size": 11.8}, "ωB97M-V against r²SCAN+rVV10": {"on_each_member's_sign": {"agree": 2, "disagree": 0}, "on_each_pair's_order": {"agree": 1, "disagree": 0}, "mean_difference": 0.18, "mean_absolute_difference_as_percent_of_the_mean_size": 9.4, "mean_absolute_difference_in_changes_between_members_as_percent_of_their_mean_size": 14.4}, "RPBE against r²SCAN+rVV10": {"on_each_member's_sign": {"agree": 2, "disagree": 0}, "on_each_pair's_order": {"agree": 1, "disagree": 0}, "mean_difference": 1.58, "mean_absolute_difference_as_percent_of_the_mean_size": 82.8, "mean_absolute_difference_in_changes_between_members_as_percent_of_their_mean_size": 17.6}}}, {"quantity": "the adsorption energy, in eV", "methods_and_checks": ["Plane-wave PAW DFT on slabs in the DFT code, with no zero-point terms. A learned potential proposed the structures, r²SCAN+rVV10 converged them, and any other method is a single point on those. This sort of step hasn't been checked against measurements. Where 17 of our saddles' energies from the gas were set against experiments, mostly for small molecules on silicon and metals, r²SCAN+rVV10 was off by 0.38 eV on average (70% of their mean size), and too low in 16. On the same structures the error was 0.30 eV (55%) in rev-vdW-DF2, 0.28 eV (51%) in RPBE. RPBE has no dispersion term, so can put a state that dispersion binds, as it does a large adsorbed molecule, far too high. The methods' agreement is therefore also counted without it."], "members": [{"member": "hydroxylated α-Al₂O₃(0001), with 15.3 bridging OH per nm²", "note": "Its own record lists a doubt.", "r²SCAN+rVV10": -0.83, "HSE06-D3(BJ)": -0.93, "rev-vdW-DF2": -0.59, "RPBE": 0.61, "ωB97M-V": -0.86}, {"member": "α-cristobalite SiO₂(101) with 4.9 single silanols per nm²", "r²SCAN+rVV10": -0.74, "HSE06-D3(BJ)": -0.76, "rev-vdW-DF2": -0.58, "RPBE": 0.46, "ωB97M-V": -0.75}], "agreement": {"margin": 0.03, "all methods but RPBE": {"on_each_member's_sign": {"agree": 2, "disagree": 0}, "on_each_pair's_order": {"agree": 0, "disagree": 0, "too_close_to_tell": 1}}, "all methods": {"on_each_member's_sign": {"agree": 0, "disagree": 2}, "on_each_pair's_order": {"agree": 0, "disagree": 1}}, "HSE06-D3(BJ) against r²SCAN+rVV10": {"on_each_member's_sign": {"agree": 2, "disagree": 0}, "on_each_pair's_order": {"agree": 1, "disagree": 0}, "mean_difference": -0.06, "mean_absolute_difference_as_percent_of_the_mean_size": 7.6, "mean_absolute_difference_in_changes_between_members_as_percent_of_their_mean_size": 88.9}, "rev-vdW-DF2 against r²SCAN+rVV10": {"on_each_member's_sign": {"agree": 2, "disagree": 0}, "on_each_pair's_order": {"agree": 0, "disagree": 0, "too_close_to_tell": 1}, "mean_difference": 0.2, "mean_absolute_difference_as_percent_of_the_mean_size": 25.5, "mean_absolute_difference_in_changes_between_members_as_percent_of_their_mean_size": 88.9}, "ωB97M-V against r²SCAN+rVV10": {"on_each_member's_sign": {"agree": 2, "disagree": 0}, "on_each_pair's_order": {"agree": 1, "disagree": 0}, "mean_difference": -0.02, "mean_absolute_difference_as_percent_of_the_mean_size": 2.5, "mean_absolute_difference_in_changes_between_members_as_percent_of_their_mean_size": 22.2}, "RPBE against r²SCAN+rVV10": {"on_each_member's_sign": {"agree": 0, "disagree": 2}, "on_each_pair's_order": {"agree": 0, "disagree": 1}, "mean_difference": 1.32, "mean_absolute_difference_as_percent_of_the_mean_size": 168.2, "mean_absolute_difference_in_changes_between_members_as_percent_of_their_mean_size": 266.7}}}, {"quantity": "the reaction energy, in eV", "methods_and_checks": ["Plane-wave PAW DFT on slabs in the DFT code, with no zero-point terms. A learned potential proposed the structures, r²SCAN+rVV10 converged them, and any other method is a single point on those. This sort of step hasn't been checked against measurements. Where 17 of our saddles' energies from the gas were set against experiments, mostly for small molecules on silicon and metals, r²SCAN+rVV10 was off by 0.38 eV on average (70% of their mean size), and too low in 16. On the same structures the error was 0.30 eV (55%) in rev-vdW-DF2, 0.28 eV (51%) in RPBE. RPBE has no dispersion term, so can put a state that dispersion binds, as it does a large adsorbed molecule, far too high. The methods' agreement is therefore also counted without it."], "members": [{"member": "hydroxylated α-Al₂O₃(0001), with 15.3 bridging OH per nm²", "note": "Its own record lists a doubt.", "r²SCAN+rVV10": -0.4, "HSE06-D3(BJ)": -0.38, "rev-vdW-DF2": -0.31, "RPBE": -0.62, "ωB97M-V": -0.31}, {"member": "α-cristobalite SiO₂(101) with 4.9 single silanols per nm²", "r²SCAN+rVV10": 0.04, "HSE06-D3(BJ)": 0.14, "rev-vdW-DF2": 0.17, "RPBE": 0.32, "ωB97M-V": 0.08}], "agreement": {"margin": 0.03, "all methods but RPBE": {"on_each_member's_sign": {"agree": 2, "disagree": 0}, "on_each_pair's_order": {"agree": 1, "disagree": 0}}, "all methods": {"on_each_member's_sign": {"agree": 2, "disagree": 0}, "on_each_pair's_order": {"agree": 1, "disagree": 0}}, "HSE06-D3(BJ) against r²SCAN+rVV10": {"on_each_member's_sign": {"agree": 2, "disagree": 0}, "on_each_pair's_order": {"agree": 1, "disagree": 0}, "mean_difference": 0.06, "mean_absolute_difference_as_percent_of_the_mean_size": 27.3, "mean_absolute_difference_in_changes_between_members_as_percent_of_their_mean_size": 18.2}, "rev-vdW-DF2 against r²SCAN+rVV10": {"on_each_member's_sign": {"agree": 2, "disagree": 0}, "on_each_pair's_order": {"agree": 1, "disagree": 0}, "mean_difference": 0.11, "mean_absolute_difference_as_percent_of_the_mean_size": 50.0, "mean_absolute_difference_in_changes_between_members_as_percent_of_their_mean_size": 9.1}, "ωB97M-V against r²SCAN+rVV10": {"on_each_member's_sign": {"agree": 2, "disagree": 0}, "on_each_pair's_order": {"agree": 1, "disagree": 0}, "mean_difference": 0.065, "mean_absolute_difference_as_percent_of_the_mean_size": 29.5, "mean_absolute_difference_in_changes_between_members_as_percent_of_their_mean_size": 11.4}, "RPBE against r²SCAN+rVV10": {"on_each_member's_sign": {"agree": 2, "disagree": 0}, "on_each_pair's_order": {"agree": 1, "disagree": 0}, "mean_difference": 0.03, "mean_absolute_difference_as_percent_of_the_mean_size": 113.6, "mean_absolute_difference_in_changes_between_members_as_percent_of_their_mean_size": 113.6}}}]}